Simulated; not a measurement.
{"formula": "K2SrTiO4", "space_group": "Pmn2_1", "property": "Bader charges", "method": {"name": "r²SCAN, with Bader's analysis of the density", "program": "our DFT code", "known_error": "In our tests on over 100 crystals, our DFT code's and VASP's mean charges of an element differed by 0.01 e in the median, and by about 0.3 e at most, in perchlorates, where our DFT code's match a calculation with all the electrons."}, "notes": ["A Bader charge is not an oxidation state: in a salt it's usually smaller, and in an alloy it also counts how the atoms share the space.", "Our own script averages the atoms' charges, and gives any maximum of the density on a bond between two like atoms of a non-metal or metalloid to those atoms.", "The remaining notes are on the crystal's structure and ground state.", "In a wide-gap oxide of Ti, V, Nb, Ta, Mo or W, the gap in r²SCAN is typically 0 to 15% below the measured edge of absorption, by our tests."], "values": {"mean_charges_e": {"K": 0.83, "Sr": 1.59, "Ti": 2.18, "O": -1.36}, "mean_basin_volumes_Å3": {"K": 21.1, "Sr": 20.2, "Ti": 8.7, "O": 20.4}}, "structure": {"cell": {"a": 7.249, "b": 7.293, "c": 5.872}, "sites": [["K", "4b", 0.2366, 0.1541, 0], ["Sr", "2a", 0, 0.3787, 0.4871], ["Ti", "2a", 0, 0.6713, 0.9731], ["O", "2a", 0, 0.4342, 0.0766], ["O", "2a", 0, 0.664, 0.6658], ["O", "4b", 0.2135, 0.7913, 0.0546]], "relaxed_in": "r²SCAN", "starting_structure": "a calculated one from the Alexandria database"}, "ground_state": {"method": "r²SCAN", "program": "our DFT code", "energy_above_hull_meV_per_atom": 60, "magnetic_order": "none"}, "run_times": {"this_property": ["Our DFT code, r²SCAN single point with Bader charges (16 atoms, 120 k-points): 73 s on 4 vCPUs (Intel Xeon)."]}}